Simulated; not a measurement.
{"formula": "K7O2ICl2", "space_group": "I4/mmm", "property": "Bader charges", "method": {"name": "r²SCAN+rVV10, with Bader's analysis of the density", "program": "our DFT code", "known_error": "In our tests on over 100 crystals, our DFT code's and VASP's mean charges of an element differed by 0.01 e in the median, and by about 0.3 e at most, in perchlorates, where our DFT code's match a calculation with all the electrons."}, "notes": ["A Bader charge is not an oxidation state: in a salt it's usually smaller, and in an alloy it also counts how the atoms share the space.", "Our own script averages the atoms' charges, and gives any maximum of the density on a bond between two like atoms of a non-metal or metalloid to those atoms.", "The values leave out spin–orbit coupling.", "The remaining notes are on the crystal's structure and ground state.", "The gap in r²SCAN+rVV10 is typically 20 to 30% too narrow, by our tests."], "structure": {"cell": {"a": 5.145, "c": 26.164}, "sites": [["K", "2a", 0, 0, 0], ["K", "4e", 0, 0, 0.1968], ["K", "8g", 0, 0.5, 0.1017], ["O", "4e", 0, 0, 0.1015], ["I", "2b", 0, 0, 0.5], ["Cl", "4e", 0, 0, 0.3159]], "relaxed_in": "r²SCAN+rVV10", "starting_structure": "a calculated one from the Alexandria database"}, "values": {"mean_charges_e": {"K": 0.8, "O": -1.52, "I": -0.81, "Cl": -0.88}, "mean_basin_volumes_Å3": {"K": 22.0, "O": 20.4, "I": 55.2, "Cl": 42.8}}, "ground_state": {"method": "r²SCAN+rVV10", "program": "our DFT code", "energy_above_hull_meV_per_atom": 23, "magnetic_order": "none"}, "notes_on_the_results": {"notes": ["The basins leave out 3% of the cell, where the density is under 0.001 electrons per bohr³."]}, "run_times": {"this_property": ["Our DFT code, r²SCAN+rVV10 single point with Bader charges (12 atoms, 100 k-points): 39 s on 4 vCPUs (Intel Xeon)."]}}